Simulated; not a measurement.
{"formula": "VMnCo4Ga2", "space_group": "R-3m", "property": "relaxed structure and formation energy", "method": {"name": "r²SCAN", "program": "dft", "known_error": "On magnetic metals in our tests, it missed measured formation enthalpies by 0.08 eV per atom and volumes by 2% on average. Its competing phases and elements may have used any of our builds. Put on one zero, their energies agreed within 0.13 meV per atom in nine of ten, but about one magnetic run in fifty ended in another state."}, "notes": ["A learned potential took the relaxation's first steps, and DFT finished it. No distortion of lower symmetry was looked for, except any that an order of spins or orbitals brings, so the crystal may be unstable against one.", "The hull is built from a list of measured and predicted phases of these elements, in the same method. Most of those were relaxed by a learned potential and then loosely by DFT, which in a few left the potential's cell as it was.", "In our tests the cohesive energies of 22 transition metals missed by 0.4 eV per atom on average, and a compound carries its elements' errors in proportion.", "The states at the Fermi level are averaged over about 0.1 eV.", "A label such as Co1 counts that element's sites, in the structure's order.", "Our list of phases has no other structure of this formula, so none was compared.", "r²SCAN puts the magnetic metals Cr, Fe and Co too low in energy beside many of their compounds, so one that has been made can seem unstable, most of all where that element is among its competing phases. In our tests, the formation energies of CoSb, Co₂P, Zr₂Co, HfCo₂, FeGe, FeSi and Cr₃Si lay about 0.1 to 0.2 eV per atom above measured ones, but those of Pt's alloys with Cr or Fe (CrPt₃, FePt, FePt₃ and Fe₃Pt) lay about as far below.", "r²SCAN can give a metal moments that are too large, or that the real one lacks, and can choose the wrong order."], "values": {"formation_energy_eV_per_atom": -0.297, "energy_above_hull_meV_per_atom": 0, "cohesive_energy_eV_per_atom": 4.36, "band_gap_eV": 0.0, "states_at_fermi_level_per_eV_per_atom": 0.38, "unenhanced_sommerfeld_coefficient_mJ_per_K2_per_mol_of_atoms": 0.89, "density_g_per_cm3": 8.53, "volume_Å3_per_atom": 11.71, "magnetic_order": "antiferromagnetic", "kind_of_order_is_decided_in_this_method": true, "net_moment_μB_per_formula_unit": 0.0, "dimensions_of_bonding": 3, "is_polar": false, "nearest_neighbours_Å": {"V–Co": 2.41, "Co–Ga": 2.45, "Mn–Co": 2.5}, "neighbours": {"V": "8 Co (2 at 2.41 and 6 at 2.46 Å) and 6 Ga at 2.89 Å", "Mn": "8 Co (6 at 2.50 and 2 at 2.54 Å) and 6 Ga at 2.83 Å", "Co1": "1 V at 2.41 Å, 4 Ga (3 at 2.45 and 1 at 2.49 Å), 3 Mn at 2.50 Å and 6 Co (3 at 2.86 and 3 at 2.93 Å)", "Co2": "4 Ga (1 at 2.45 and 3 at 2.52 Å), 3 V at 2.46 Å, 1 Mn at 2.54 Å and 6 Co (3 at 2.79 and 3 at 2.86 Å)", "Ga": "8 Co (4 at 2.45, 1 at 2.49 and 3 at 2.52 Å), 3 Mn at 2.83 Å and 3 V at 2.89 Å"}, "shortest_distances_of_other_pairs_Å": {"Ga–Ga": 3.97}, "lowest_mixture_of_other_formulas": [{"formula": "VMn4Co10Ga5", "space_group": "R-3m", "share_of_atoms": 0.625, "formation_energy_eV_per_atom": -0.253, "structure_is_by_analogy": true}, {"formula": "Co2VGa", "space_group": "Fm-3m", "share_of_atoms": 0.375, "formation_energy_eV_per_atom": -0.318, "structure_is_from": "the Materials Project"}], "energy_above_that_mixture_meV_per_atom": -20}, "structure": {"cell": {"a": 4.051, "c": 19.766}, "sites": [["V", "3a", 0, 0, 0], ["Mn", "3b", 0, 0, 0.5], ["Co", "6c", 0, 0, 0.1219], ["Co", "6c", 0, 0, 0.3717], ["Ga", "6c", 0, 0, 0.2477]], "relaxed_in": "r²SCAN", "before_relaxation": {"source": "a guess, made by putting other elements into another crystal's structure, and relaxing or resizing it with learned potentials", "space_group": "R-3m", "cell": {"a": 4.03, "c": 19.722}, "sites": [["V", "3a", 0, 0, 0], ["Mn", "3b", 0, 0, 0.5], ["Co", "6c", 0, 0, 0.1226], ["Co", "6c", 0, 0, 0.3725], ["Ga", "6c", 0, 0, 0.2479]]}}, "notes_on_the_results": {"notes": ["The formation energy is relative to bcc V, antiferromagnetic δ-Mn (lower in r²SCAN than its usual form), ferromagnetic fcc Co (lower in r²SCAN than its usual form) and α-Ga.", "The relaxed crystal is itself among the listed phases, one built by analogy with a form of VFeCo₄Ga₂."]}, "run_times": {"relaxation_and_ground_state": ["The learned potential PET-OMat, first guess at the structure, which DFT may not use (8 atoms): 8 s on 4 vCPUs (AMD EPYC).", "r²SCAN single point, 2 runs (8 atoms, spin-polarised): 19 s (108 k-points) and 23 s (392 k-points, light settings) on 4 vCPUs (AMD EPYC).", "r²SCAN single point (16 atoms, 196 k-points, spin-polarised, light settings): 3.9 min on 16 vCPUs (AMD EPYC).", "r²SCAN relaxation, 3 runs (spin-polarised): from 9 s (8 atoms, 500 k-points, 5 steps) to 58 s (16 atoms, 225 k-points, 9 steps) on 16 vCPUs (AMD EPYC), summing to 89 s.", "r²SCAN single point, 15 runs (spin-polarised): from 13 s (8 atoms, 392 k-points, light settings) to 34 s (16 atoms, 196 k-points, light settings) on 4 vCPUs (AMD EPYC), summing to 5.5 min.", "r²SCAN single point, 9 runs (16 atoms, spin-polarised): from 13 s to 32 s (both of those: 196 k-points, light settings) on 16 vCPUs (AMD EPYC), summing to 3.1 min.", "r²SCAN single point with band energies (16 atoms, 432 k-points, bands at 111 k-points, spin-polarised): 29 s on 16 vCPUs (AMD EPYC).", "Together these used 2.8 vCPU-hours."]}}